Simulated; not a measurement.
{"formula": "Mn2Al4Si5O18", "space_group": "Cccm", "property": "altermagnetism and spin splitting", "method": {"name": "r²SCAN+U (U = 1.7 eV on Mn)", "program": "dft", "known_error": "Its classing of a given order agreed with a second analysis for all 137 antiferromagnets in our tests, so it is as sure as the calculated order and structure."}, "notes": ["These values belong to the calculated collinear order, which may well not be the real one, and another order would have others.", "In the calculated order, spins are opposed in all of the Mn–Mn pairs at 4.65 Å and in none at 5.68 Å. The real crystal's pattern can be another.", "The remaining notes are on the crystal's structure and ground state.", "In our tests on oxides of divalent Mn or Ni, the gap in r²SCAN with a U was mostly too narrow, by up to 1.8 eV.", "r²SCAN+U can choose the wrong magnetic order, or give one to a crystal that really has none."], "caution": "Some of these results are doubtful; see the notes after them.", "structure": {"cell": {"a": 9.895, "b": 17.45, "c": 9.308}, "sites": [["Mn", "8h", 0, 0.1628, 0.25], ["Al", "8k", 0.25, 0.25, 0.25], ["Al", "8l", 0.1941, 0.9523, 0], ["Si", "4a", 0, 0, 0.25], ["Si", "8l", 0.0815, 0.6884, 0], ["Si", "8l", 0.2314, 0.365, 0], ["O", "8l", 0.0744, 0.3385, 0], ["O", "8l", 0.1864, 0.6192, 0], ["O", "8l", 0.2482, 0.455, 0], ["O", "16m", 0.0862, 0.0594, 0.3491], ["O", "16m", 0.106, 0.2574, 0.3586], ["O", "16m", 0.1973, 0.1736, 0.1417]], "relaxed_in": "r²SCAN+U (U = 1.7 eV on Mn)", "starting_structure": "a measured one from the Crystallography Open Database"}, "values": {"is_altermagnet": false, "largest_spin_moment_within_a_sphere_μB": 4.31, "best_other_order_less_best_altermagnet_meV_per_magnetic_atom": -0.1}, "ground_state": {"method": "r²SCAN+U", "program": "dft", "energy_above_hull_meV_per_atom": 11, "magnetic_order": "antiferromagnetic", "kind_of_order_is_decided_in_this_method": false}, "notes_on_the_results": {"notes": ["It isn't an altermagnet, since an inversion takes one spin's atoms to the other's, which makes the two spins' bands the same at every k-point. Of the orders that were searched, the best altermagnet lies within 0.5 meV per Mn of it, which is too close to rank. That compares the best order of each sort on the structure and k-points of the search's rougher runs, and so leaves out what each gains by relaxing.", "The remaining notes are on the crystal's structure and ground state.", "Its volume ends 5% larger than in the measured structure from which it began, which is beyond the usual error.", "The magnetic order is undecided, since the lowest states are too close to rank with confidence.", "The gap depends on the order: in r²SCAN+U and on the same k-points, another state, with a net moment of 5.0 μB per formula unit, has a gap that is 0.11 eV narrower."]}}